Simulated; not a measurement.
{"formula": "Zr6SnSb", "space_group": "Amm2", "property": "Mössbauer parameters", "of": {"nucleus": "119Sn"}, "method": {"name": "r²SCAN", "program": "dft", "known_error": "In our tests its isomer shifts missed 27 measured ones by 0.12 mm/s on average, and its splittings were typically a quarter off, and too large for tin(II)."}, "notes": ["The parameters are for atoms at rest. Velocities are for the γ ray of 23.87 keV. The splitting has the sign of eQVzz, for the excited level's tabulated quadrupole moment Q of −132 mb (Stone, IAEA, INDC(NDS)-0833, 2021).", "The isomer shift is against CaSnO₃ or SnO₂, from the density at the nucleus by a straight line that is fitted to the measured shifts of 27 sites. How well it ranks similar crystals hasn't been tested.", "Spin–orbit coupling is left out, which can move the gradients at and beside Sn and Sb. In our tests it moved some heavy elements' by next to nothing, and Bi's in Bi₂Se₃ by over half."], "values": {"sites": {"Sn": {"isomer_shift_mm_per_s": 1.54, "quadrupole_splitting_mm_per_s": -0.17, "Vzz_1e21_V_per_m2": 1.97, "asymmetry": 0.52, "Vzz_axis": "along b"}}}, "structure": {"cell": {"a": 5.156, "b": 6.719, "c": 10.27}, "sites": [["Zr", "2a", 0, 0, 0], ["Zr", "2b", 0.5, 0, 0.2601], ["Zr", "4d", 0, 0.227, 0.7288], ["Zr", "4e", 0.5, 0.2282, 0.5316], ["Sn", "2a", 0, 0, 0.4617], ["Sb", "2b", 0.5, 0, 0.7981]], "relaxed_in": "r²SCAN", "starting_structure": "a calculated one from the Alexandria database"}, "ground_state": {"method": "r²SCAN", "program": "dft", "energy_above_hull_meV_per_atom": 55, "magnetic_order": "none"}, "notes_on_the_results": {"notes": ["By Löwdin's projections, Sn's valence shell holds 1.32 s and 3.22 p electrons, of which the p orbital along the axis of Vzz holds 1.07 electrons, and the two across it 1.07 each on average. These counts move charge from anions to cations, so they compare only between sites with like neighbours, and to about 0.03 electron. In our tests an imbalance of under 0.2 electron followed the gradient poorly. In a few test crystals an s electron was worth about +3.6 mm/s of shift, and a p electron −0.4."]}, "run_times": {"this_property": ["r²SCAN single point with electric field gradients, 2 runs (8 atoms): 17 s (1,280 k-points) and 32 s (2,112 k-points) on 16 vCPUs (AMD EPYC).", "r²SCAN single point (8 atoms, 512 k-points): 41 s on 4 vCPUs (AMD EPYC).", "Together these used 16 vCPU-minutes."]}}